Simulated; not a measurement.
{"formula": "MgCdSi2As4", "space_group": "I-4", "property": "point defect", "of": {"defect": "Si on Mg's site"}, "method": {"name": "r²SCAN supercell at one k-point, searched from several starting structures in PBEsol, corrected for its size, and set against HSE06's band edges", "program": "VASP 6.6.1, with our DFT code for the band edges and the permittivity, and pydefect 0.10.1 for the correction"}, "notes": ["Charges from +2 to −2 were calculated, in a supercell of 48 atoms whose images lie 10.8 Å apart. There, at one mean-value k-point, away from Γ, VASP relaxed 19 defect structures with PBEsol, and then, with r²SCAN, the best at each charge that the defect held. A relaxation stops, often at its first step in the second functional, once it is predicted to gain under 4 meV more in the first or 8 meV in the second, and that gain is counted. One that runs out of steps may have up to 50 meV left. The size correction (after Kumagai and Oba) uses a static permittivity of 12.0 to 12.3 by axis.", "The remaining notes are on the crystal's structure and ground state.", "The gap in r²SCAN is typically 20 to 30% too narrow, by our tests."], "caution": "Some of these results are doubtful; see the notes after them.", "structure": {"cell": {"a": 5.913, "c": 10.823}, "sites": [["Mg", "2a", 0, 0, 0], ["Cd", "2c", 0, 0.5, 0.25], ["Si", "2b", 0, 0, 0.5], ["Si", "2d", 0, 0.5, 0.75], ["As", "8g", 0.2114, 0.2535, 0.6229]], "relaxed_in": "r²SCAN", "starting_structure": "a calculated one from the Open Quantum Materials Database"}, "values": {"host_band_gap_eV": 1.88, "stable_charges": [2, 1, 0], "transition_levels": [{"charges": "+2/+1", "above_valence_band_eV": 0.93, "below_conduction_band_eV": 0.96}, {"charges": "+1/0", "above_valence_band_eV": 1.2, "below_conduction_band_eV": 0.69}], "formation_energy_with_fermi_level_at_valence_band_top_eV": {"+2": -0.14, "+1": 0.78, "0": 1.98, "-1": 4.05, "-2": 6.22}, "formation_energy_with_fermi_level_in_mid_gap_eV": 1.72, "growth_for_these_energies": {"favours_the_defect": "most", "chemical_potentials_from_elements_at_0_K_eV": {"Si": 0.0, "Mg": -1.2}, "in_equilibrium_with": ["solid CdSiAs₂ from the Materials Project", "solid SiAs (structure by analogy)"]}, "opposite_growth": {"chemical_potentials_from_elements_at_0_K_eV": {"Si": -0.29, "Mg": -1.28}, "in_equilibrium_with": ["solid CdSiAs₂ from the Materials Project", "solid Mg₃As₂ from the Materials Project", "solid MgAs₄ from the Materials Project"], "adds_to_formation_energy_eV": 0.21}, "unpaired_electrons": {"+2": 0, "+1": 1, "0": 0}, "capture_of_a_carrier": {"charge_before": 2, "captures": "electron", "zero_phonon_line_eV": 0.96, "relaxation_energy_eV": 0.28, "mean_phonon_energy_meV": 25, "huang_rhys_factor": 11.1, "classical_barrier_to_nonradiative_capture_eV": 0.42, "emission_peak_if_radiative_eV": 0.68, "emission_width_at_300_K_eV": 0.29}}, "ground_state": {"method": "r²SCAN", "program": "our DFT code", "energy_above_hull_meV_per_atom": 0, "magnetic_order": "none"}, "notes_on_the_results": {"notes": ["Aligned by the mean electrostatic potential, HSE06's valence-band top lies 0.21 eV below r²SCAN's, and its conduction-band bottom 0.10 eV above r²SCAN's, whose gap is 1.57 eV with the supercell's settings. Unless it is said below, a deep level stays put while those edges move, so its depth changes by that edge's shift.", "No negative state was found to be stable in the gap (though the crossing (0/−1) lies only 0.19 eV inside the conduction band).", "At a charge of +2, it has 4 As at 2.46 Å, where Mg had 4 As at 2.61 Å. At a charge of +1, with one unpaired electron and 58% of the atoms' spin on one Si and two As, it has 4 As at 2.47 to 2.49 Å, where Mg had 4 As at 2.61 Å. At a charge of 0, it has 4 As at 2.48 to 2.56 Å, where Mg had 4 As at 2.61 Å, and lies 0.4 Å off the site.", "At a charge of −2 it or the atoms near it can rearrange, but the best such structure that was found misses being stable by 0.47 eV where it comes nearest: it has 4 As at 2.41 to 2.74 Å, 1 Cd at 2.77 Å and 1 Si at 2.90 Å, where Mg had 4 As at 2.61 Å (of which 1 As is now 3.79 Å away), and lies 1.5 Å off the site.", "At a charge of +2 the defect can capture an electron from the conduction-band bottom, which frees 0.96 eV. The atoms then move, by 4.1 amu^½ Å in mass-weighted distance, and give 0.28 eV to phonons, so the emission peaks at 0.68 eV. Of that relaxation, 0.03 eV is the correction for the cell's size, mostly for the ions' polarisation beyond it. The motion and its forces are only those within the cell. By the forces that set off that motion, the phonons' mean energy is 25 meV, and so the Huang–Rhys factor is 11. That makes the band 0.19 eV wide at half its height in the cold, and 0.29 eV at 300 K. The two states' parabolas cross 0.42 eV up, which is the classical barrier to capture without light. Any error in HSE06's gap passes into these energies. Stiff modes rule the phonons' mean energy, so the Huang–Rhys factor is a lower bound. In our tests in GaN, this method's emission peaks were 0.15 to 0.9 eV too low.", "With the Fermi level less than 0.07 eV above the valence-band top its energy is below zero, so it would form until it had pushed the Fermi level back.", "At a charge of −1, where it isn't stable, the last carriers may be the band's own, which only so small a cell holds near the defect. Only the nearest neighbours are listed, so longer bonds may be left out."], "on_the_method": {"known_error": "This sort of defect wasn't checked systematically, but donors' levels deeper than 0.1 eV were 0.4 eV from measured ones on average, and anion vacancies' 0.6 eV; formation energies were 0.5 eV off for Schottky and Frenkel pairs, nearly all in halides, and a like calculation of neutral oxygen vacancies was 0.8 eV off."}}, "run_times": {"this_property": ["Our DFT code, r²SCAN single point (8 atoms, 4×4×4 k-mesh): 8 s on 4 vCPUs (Intel Xeon 6975P-C).", "Our DFT code, HSE06 single point with band energies (8 atoms, 4×4×4 k-mesh, bands at 4 k-points): 51 s on 16 vCPUs (Intel Xeon).", "Our DFT code, r²SCAN single point with band energies (8 atoms, 5×5×5 k-mesh, bands at 4 k-points): 10 s on 4 vCPUs (Intel Xeon Platinum 8259CL).", "Our DFT code, r²SCAN DFPT Γ-point phonons, permittivity and Born charges with their ground state (8 atoms, 75 k-points, 7×7×7 k-mesh for the density and further k-points of its own for the field's response): 2.8 min on 4 vCPUs (Intel Xeon 6975P-C).", "pydefect, finite-size charge corrections, 20 runs: 2 to 4 s each on 4 vCPUs (AMD EPYC), summing to 51 s.", "Its runs, timed or not, include those on the perfect crystal, and any on an element, but not those behind its hull of competing phases."]}}